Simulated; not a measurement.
{"formula": "Sn(IO3)4", "space_group": "P-1", "property": "point defect", "of": {"defect": "Sb on Sn's site"}, "method": {"name": "HSE06 supercell at one k-point, with the atoms held where r²SCAN+rVV10 left them after a search in PBEsol, and corrected for its size", "program": "VASP 6.6.1, with our DFT code for the band gap and the permittivities, and pydefect 0.10.1 for the correction"}, "notes": ["Charges from +1 to −1 were calculated, in a supercell of 68 atoms whose images lie 10.3 Å apart. There, at one mean-value k-point, away from Γ, VASP relaxed eleven defect structures with PBEsol, and then, with r²SCAN+rVV10, the best at each charge that the defect held. A relaxation stops, often at its first step in the second functional, once it is predicted to gain under 4 meV more in the first or 8 meV in the second, and that gain is counted. One that runs out of steps may have up to 50 meV left. The size correction (after Kumagai and Oba) uses a static permittivity of 8.3 to 13.5 by axis.", "Only the nearest neighbours are listed, so longer bonds may be left out.", "The remaining notes are on the crystal's structure and ground state.", "The gap in r²SCAN+rVV10 is typically 20 to 30% too narrow, by our tests."], "caution": "Some of these results are doubtful; see the notes after them.", "values": {"host_band_gap_eV": 4.21, "stable_charges": [1, -1], "transition_levels": [{"charges": "+1/-1", "above_valence_band_eV": 2.94, "below_conduction_band_eV": 1.27}]}, "structure": {"cell": {"a": 5.054, "b": 6.196, "c": 8.338, "alpha": 88.43, "beta": 88.81, "gamma": 89.26}, "sites": [["Sn", "1a", 0, 0, 0], ["I", "2i", 0.0142, 0.2946, 0.6544], ["I", "2i", 0.4969, 0.2293, 0.2598], ["O", "2i", 0.1435, 0.2515, 0.8605], ["O", "2i", 0.1585, 0.563, 0.6209], ["O", "2i", 0.2143, 0.0563, 0.2], ["O", "2i", 0.2672, 0.1377, 0.5533], ["O", "2i", 0.3057, 0.7996, 0.9261], ["O", "2i", 0.3479, 0.4818, 0.2094]], "relaxed_in": "r²SCAN+rVV10", "starting_structure": "a measured one from the Crystallography Open Database"}, "ground_state": {"method": "r²SCAN+rVV10", "program": "our DFT code", "energy_above_hull_meV_per_atom": 4, "magnetic_order": "none"}, "notes_on_the_results": {"notes": ["VASP then ran HSE06 on three of the defect's structures and on the perfect cell, with the atoms held. Those are the states that were stable in r²SCAN or might become so, and the hybrid hasn't tested any other charge. The valence-band top is the perfect cell's highest level, moved by r²SCAN's step from its k-point to the true top, and the gap of 4.2 eV is HSE06's by our DFT code. These values leave out spin–orbit coupling, which narrows the ground state's gap by 0.04 eV.", "As the Fermi level rises through the gap, the defect's charge goes from +1 to −1. (+1/−1) lies 2.94 eV above the valence-band top and 1.27 eV below the conduction-band bottom. It takes more than one electron at once (negative U), and there the charge 0 lies 0.20 eV higher.", "Counting from the valence-band top, the study from r²SCAN+rVV10's energies, in the same gap, has (+1/−1) at 2.97 eV.", "At a charge of +1, it has 6 O at 1.99 Å, where Sn had 6 O at 2.05 Å. At a charge of −1, it has 6 O at 2.19 to 2.25 Å, where Sn had 6 O at 2.05 Å.", "HSE06 often makes so wide a gap too narrow, by a few tenths of an eV or, in the widest, by over 2 eV, so levels may lie further from one edge or both than is given, and one just inside the true gap may be missed."], "on_the_method": {"known_error": "Twenty donors' levels were 0.13 eV from measured ones on average, but the eight deeper than 0.1 eV were 0.3 off and the worst 1.2."}}, "run_times": {"this_property": ["Our DFT code, r²SCAN single point (17 atoms, 36 k-points): 15 s on 4 vCPUs (AMD EPYC).", "Our DFT code, r²SCAN single point (17 atoms, 144 k-points): 12 s on 16 vCPUs (AMD EPYC).", "Our DFT code, r²SCAN single point with band energies, 3 runs (17 atoms, 36 k-points): from 8 s (bands at 30 k-points) to 17 s (bands at 131 k-points) on 16 vCPUs (AMD EPYC), summing to 35 s.", "Our DFT code, HSE06 single point with band energies (17 atoms, 24 k-points, bands at 5 k-points): 77 s on 16 vCPUs (AMD EPYC).", "Our DFT code, r²SCAN single point with band energies (17 atoms, 72 k-points, bands at 4 k-points): 8 s on 16 vCPUs (AMD EPYC).", "Our DFT code, r²SCAN DFPT Γ-point phonons, permittivity and Born charges with their ground state (17 atoms, 36 k-points, further k-points of its own for the field's response): 36 s on 16 vCPUs (AMD EPYC).", "pydefect, finite-size charge corrections, 12 runs: 2 to 3 s each on 4 vCPUs (Intel Xeon), summing to 27 s.", "Its runs, timed or not, include those on the perfect crystal, and the semilocal search for the defect's structures."]}}